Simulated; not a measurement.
{"formula": "LiCa2Mn2Si5O14(OH)", "space_group": "P-1", "property": "magnetic ground state among collinear orders", "method": {"name": "r²SCAN+U (U = 1.7 eV on Mn)", "program": "dft", "known_error": "On oxides and halides with a U in our tests, it told rightly whether a magnet has a net moment or is an antiferromagnet in 158 of 184, missed measured ordered moments by 0.3 μB on average, and gave an order to 10 of 11 that really have none. Its competing phases and elements may have used any of our builds. Put on one zero, their energies agreed within 0.13 meV per atom in nine of ten, but about one magnetic run in fifty ended in another state."}, "notes": ["The moments are spins alone, and a site's is that within a sphere whose radius is about 0.4 of its atom's shortest bond.", "A label such as Mn1 counts that element's sites, in the structure's order.", "In our tests on oxides of divalent Mn or Ni, the gap in r²SCAN with a U was mostly too narrow, by up to 1.8 eV."], "caution": "Some of these results are doubtful; see the notes after them.", "values": {"magnetic_order": "antiferromagnetic", "kind_of_order_is_decided_in_this_method": false, "net_moment_μB_per_formula_unit": 0.0, "site_moments_μB": {"Mn1": [4.19, -4.19], "Mn2": [4.24, -4.24], "O7": [0.04, -0.04], "O12": [0.04, -0.04], "O15": [0.04, -0.04]}, "list_of_orders": [{"order": "the ground state's order (spins opposed in none of the Mn1–Mn2 pairs at 3.35 Å, none of the Mn2–Mn2 pairs at 3.41 Å, all of the Mn1–Mn2 pairs at 5.57 Å, none at 5.61 Å, all at 5.63 Å and all of the Mn1–Mn1 pairs at 5.85 Å)", "energy_meV_per_magnetic_atom": -1.4}, {"order": "spins opposed in none of the Mn1–Mn2 pairs at 3.35 Å, none of the Mn2–Mn2 pairs at 3.41 Å, all of the Mn1–Mn2 pairs at 5.57 Å, none at 5.61 Å, all at 5.63 Å and none of the Mn1–Mn1 pairs at 5.85 Å", "energy_meV_per_magnetic_atom": -1.4}, {"order": "spins opposed in none of the Mn1–Mn2 pairs at 3.35 Å, all of the Mn2–Mn2 pairs at 3.41 Å, all of the Mn1–Mn2 pairs at 5.57 Å, all at 5.61 Å, all at 5.63 Å and all of the Mn1–Mn1 pairs at 5.85 Å", "energy_meV_per_magnetic_atom": -1.0}, {"order": "spins opposed in all of the Mn1–Mn2 pairs at 3.35 Å, none of the Mn2–Mn2 pairs at 3.41 Å, all of the Mn1–Mn2 pairs at 5.57 Å, all at 5.61 Å, none at 5.63 Å and none of the Mn1–Mn1 pairs at 5.85 Å", "energy_meV_per_magnetic_atom": -0.6}, {"order": "parallel spins", "energy_meV_per_magnetic_atom": 0}]}, "structure": {"cell": {"a": 6.843, "b": 7.691, "c": 11.761, "alpha": 106.14, "beta": 92, "gamma": 94.71}, "sites": [["Li", "2i", 0.1798, 0.3606, 0.3926], ["Ca", "2i", 0.2178, 0.7646, 0.9767], ["Ca", "2i", 0.3605, 0.1892, 0.5597], ["Mn", "2i", 0.3179, 0.957, 0.2638], ["Mn", "2i", 0.4411, 0.4073, 0.8524], ["H", "2i", 0.0139, 0.0803, 0.379], ["Si", "2i", 0.0754, 0.5347, 0.1791], ["Si", "2i", 0.149, 0.7188, 0.4479], ["Si", "2i", 0.2064, 0.0009, 0.7812], ["Si", "2i", 0.2829, 0.1923, 0.0494], ["Si", "2i", 0.3924, 0.6566, 0.6531], ["O", "2i", 0.0019, -0.0016, 0.2909], ["O", "2i", 0.0479, 0.215, 0.4906], ["O", "2i", 0.0905, 0.557, 0.3234], ["O", "2i", 0.1166, 0.3175, 0.12], ["O", "2i", 0.1406, 0.4573, 0.8734], ["O", "2i", 0.1638, 0.0685, 0.9217], ["O", "2i", 0.245, 0.6734, 0.1516], ["O", "2i", 0.2528, 0.5992, 0.5272], ["O", "2i", 0.2644, 0.7902, 0.7556], ["O", "2i", 0.3064, 0.8782, 0.4341], ["O", "2i", 0.3357, 0.0392, 0.1097], ["O", "2i", 0.3782, 0.1234, 0.7429], ["O", "2i", 0.411, 0.2305, 0.371], ["O", "2i", 0.4321, 0.477, 0.6886], ["O", "2i", 0.4639, 0.3227, 0.0259]], "relaxed_in": "r²SCAN+U (U = 1.7 eV on Mn)", "starting_structure": "a measured one from the Crystallography Open Database"}, "ground_state": {"method": "r²SCAN+U", "program": "dft", "energy_above_hull_meV_per_atom": 0}, "notes_on_the_results": {"notes": ["By their coarse meshes of k-points, the list's energies can be several meV off.", "The magnetic order is undecided, since the lowest states are too close to rank with confidence. One of them has a net moment of 5.0 μB per formula unit, and the values are for another. Spins are parallel out to 3.41 Å, and opposed in all of the Mn1–Mn2 pairs at 5.57 Å and in none at 5.61 Å. The spins form alternating (1 −1 0) layers, 1.5 to 1.9 Å apart.", "This is the lowest state found from 33 collinear starts. The list's distances and energies, per Mn, are from rougher runs with fewer k-points, on the structure relaxed from parallel spins. With the full k-points, and relaxed only where that promised a gain, this state lies 1.4 meV per Mn below parallel spins. Relaxing this order promised next to no gain, so its structure is the one to which the parallel start relaxed. In the rougher runs, an opposed order at −0.2 meV per Mn has a gap in r²SCAN+U that is 0.21 eV wider than parallel spins'. The list leaves out further states, from −1.0 up."]}}